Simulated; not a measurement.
{"formula": "Dy3CuSnS7", "space_group": "P6_3", "property": "large polarons", "method": {"name": "r²SCAN, by Fröhlich's model and Feynman's solution of it, from the band masses, the Born charges and the vibrations at Γ", "program": "our DFT code", "known_error": "In our tests on six simple semiconductors and halides, the electrons' coupling lay within 20% of the value that follows from measurements in five (listed by Devreese, arXiv:cond-mat/0004497) and was half of it in CuCl (whose measured phonon we took from memory), and holes, edges of d or f bands and compounds of Pb, Bi or Po weren't tested; none of those tests used our PAW files with 4f in the core."}, "notes": ["Spin–orbit coupling is left out. Where an edge is made of the levels of Sn, other than s levels, it can change that carrier's mass severalfold, and the other values change with the mass.", "With 4f held in the core, the band edges are those of the other electrons, and the real crystal may have a 4f level between them.", "Masses are in electron masses, at the polar phonons' energy from each band edge, and α is the Fröhlich coupling. The model leaves out short-range forces, which can trap a carrier whatever its α.", "Here k is in the reciprocal vectors of the cell that is given.", "The remaining notes are on the crystal's structure and ground state.", "Dy is calculated as trivalent, with its 4f electrons held in the core, so their moment and levels are left out. Its PAW file is pslibrary's, regenerated with an added f projector that was set by agreement with VASP.", "r²SCAN puts Cu's and Ag's filled d levels too high, so such a compound's gap is typically 0.6 to 1.1 eV too narrow, and can close.", "The ground state's values with spin–orbit coupling are our DFT code's without it, plus the changes that VASP finds in r²SCAN, since our DFT code can't add it with our PAW files that hold 4f electrons in the core."], "values": {"electron_frohlich_coupling": 1.38, "electron_polaron_binding_meV": 45, "electron_polaron_mass_m_e": 0.91, "hole_frohlich_coupling": 1.57, "hole_polaron_binding_meV": 51, "hole_polaron_mass_m_e": 1.3, "mean_longitudinal_polar_phonon_meV": 32}, "structure": {"cell": {"a": 9.712, "c": 6.245}, "sites": [["Dy", "6c", 0.1532, 0.3602, 0], ["Cu", "2a", 0, 0, 0.1158], ["Sn", "2b", "1/3", "2/3", 0.4348], ["S", "2b", "1/3", "2/3", 0.8162], ["S", "6c", 0.0825, 0.5607, 0.2544], ["S", "6c", 0.1165, 0.2613, 0.5823]], "relaxed_in": "r²SCAN", "starting_structure": "a calculated one from the Materials Project"}, "ground_state": {"method": "r²SCAN", "program": "our DFT code", "energy_above_hull_meV_per_atom": 11, "magnetic_order_without_4f_moments": "none"}, "notes_on_the_results": {"notes": ["ε∞ is 7.14 and ε₀ is 15.3, and 1/ε∞ − 1/ε₀, as a mean over directions, is 0.0749. The longitudinal polar modes that screen most lie between 15 and 46 meV.", "Electrons, at a point near k = (0, 0, 0.35): the conductivity mass is 0.68, and α uses ⟨√m⟩² = 0.77. Summed over the polar modes, α is 1.38, and with a mean phonon of 32 meV the length √(ħ/2mω) is 12.4 Å. The polaron is bound by 45.0 meV, and its mass is 0.91. With the band's anisotropy, the coupling is taken to add to the polaron's mass as α = 1.61 would in a round band. By direction and band, the masses run from about 0.35 to 1.3 or more, so one mass stands for them only roughly.", "Holes, at a point near k = (0, 0, 0.35): the conductivity mass is 0.95, and α uses ⟨√m⟩² = 1.0. Summed over the polar modes, α is 1.57, and with a mean phonon of 32 meV the length √(ħ/2mω) is 10.9 Å. The polaron is bound by 51.1 meV, and its mass is 1.3."]}, "run_times": {"this_property": ["Our DFT code, r²SCAN DFPT Γ-point phonons, permittivity and Born charges with their ground state (24 atoms, 45 k-points, 288-point k-mesh for the field's response in a reduced basis): 52 min on 16 vCPUs (Intel Xeon).", "Our DFT code, r²SCAN single point with band energies (24 atoms, 36 k-points, bands at 64 k-points): 66 s on 16 vCPUs (Intel Xeon).", "Our DFT code, r²SCAN single point with band energies (24 atoms, 36 k-points, bands at 1 k-point): 51 s on 4 vCPUs (Intel Xeon).", "Together these used 14 vCPU-hours."]}}